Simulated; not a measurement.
{"formula": "Na4Ce3NpS8", "space_group": "R-3m", "property": "relaxed structure and formation energy", "method": {"name": "r²SCAN", "program": "dft", "known_error": "On compounds of Pa to Cm in our tests, with or without rVV10, it missed over 50 measured formation enthalpies by 0.07 to 0.08 eV per atom and 147 volumes by 2.2% on average."}, "notes": ["A learned potential took the relaxation's first steps, and DFT finished it. No distortion of lower symmetry was looked for, except any that an order of spins or orbitals brings, so the crystal may be unstable against one.", "The values with spin–orbit coupling rest on a further run, with no atom moved and the spins started along c. All the others leave it out. With Pa to Cm we haven't tested the coupling's effect on the formation energy against measurement, and it can differ much between functionals and between programs.", "The hull is built from a list of measured and predicted phases of these elements, in the same method. Most of those were relaxed by a learned potential and then loosely by DFT, which in a few left the potential's cell as it was.", "In our tests the cohesive energies of Th to Cm missed by up to 1 eV per atom.", "A label such as Na1 counts that element's sites, in the structure's order.", "The formation energy is relative to bcc Na, fcc Ce, α-Np and orthorhombic S₈.", "Our list of phases has no other structure of this formula, so none was compared.", "r²SCAN leaves the 4f electron of trivalent Ce at the Fermi level, which can make an insulator a metal. A partly filled 4f shell has several states in r²SCAN, and a calculation can end in one that is up to 0.1 eV per atom above the lowest.", "A partly filled 5f shell has several states in r²SCAN, and a calculation can end in one that is up to 0.1 eV per atom above the lowest, with another gap and another ranking of the magnetic orders.", "The moments on neptunium are the spins alone, without the orbital moment, which opposes the spin and is usually as large or larger. The real moments on neptunium, and their order, may be quite different, or they may vanish.", "Neptunium has no stable isotope, so this crystal is radioactive.", "r²SCAN can choose the wrong magnetic order, or give one to a crystal that really has none.", "The moment on Ce is the spin alone, without the orbital moment, which opposes the spin and is usually larger."], "caution": "Some of these results are doubtful; see the notes after them.", "values": {"formation_energy_eV_per_atom": -2.054, "energy_above_hull_meV_per_atom": 0, "cohesive_energy_eV_per_atom": 4.82, "band_gap_eV": 0.7, "density_g_per_cm3": 4.23, "volume_Å3_per_atom": 24.7, "magnetic_order": "ferromagnetic", "kind_of_order_is_decided_in_this_method": false, "net_moment_μB_per_formula_unit": 7.0, "formation_energy_with_spin_orbit_eV_per_atom": -2.04, "band_gap_with_spin_orbit_eV": 0.64, "dimensions_of_bonding": 3, "is_polar": false, "nearest_neighbours_Å": {"Np–S": 2.83, "Ce–S": 2.86, "Na–S": 2.97}, "neighbours": {"Na1": "6 S at 3.00 Å [NaS₆ octahedron]", "Na2": "6 S at 2.97 Å [NaS₆ octahedron]", "Ce": "6 S at 2.86 Å [CeS₆ octahedron, angles 86 to 94°]", "Np": "6 S at 2.83 Å [NpS₆ octahedron, angles 87 to 93°]", "S1": "3 Ce at 2.86 Å and 3 Na at 2.97 Å", "S2": "1 Np at 2.83 Å, 2 Ce at 2.86 Å and 3 Na (2 at 2.97 and 1 at 3.00 Å)"}, "lowest_mixture_of_other_formulas": [{"formula": "NaCeS2", "space_group": "R-3m", "share_of_atoms": 0.75, "formation_energy_eV_per_atom": -2.094, "structure_is_from": "the Materials Project"}, {"formula": "NaNpS2", "space_group": "R-3m", "share_of_atoms": 0.25, "formation_energy_eV_per_atom": -1.927, "structure_is_from": "OQMD"}], "energy_above_that_mixture_meV_per_atom": -2}, "structure": {"cell": {"a": 8.308, "c": 19.836}, "sites": [["Na", "3a", 0, 0, 0], ["Na", "9e", 0.5, 0, 0], ["Ce", "9d", 0.5, 0, 0.5], ["Np", "3b", 0, 0, 0.5], ["S", "6c", 0, 0, 0.2453], ["S", "18h", 0.165, 0.835, 0.5778]], "relaxed_in": "r²SCAN", "before_relaxation": {"source": "a calculated one from the Alexandria database", "space_group": "R-3m", "cell": {"a": 8.203, "c": 19.997}, "sites": [["Na", "3a", 0, 0, 0], ["Na", "9e", 0.5, 0, 0], ["Ce", "9d", 0.5, 0, 0.5], ["Np", "3b", 0, 0, 0.5], ["S", "6c", 0, 0, 0.2446], ["S", "18h", 0.1646, 0.8354, 0.5768]]}}, "notes_on_the_results": {"notes": ["Through its 6 S, Na1 shares edges with 6 Na and 6 Ce, and corners with 6 Np. Through its 6 S, Na2 shares edges with 6 Na, 4 Ce and 2 Np, and corners with 6 Ce. Through its 6 S, Ce shares edges with 6 Na, 4 Ce and 2 Np, and corners with 6 Na. Through its 6 S, Np shares edges with 6 Na and 6 Ce, and corners with 6 Na.", "The magnetic order is undecided, since the lowest states are too close to rank with confidence.", "The gap depends on the order: in r²SCAN and on the same k-points, another state, with opposed spins and no net moment, has a gap that is 0.11 eV wider.", "Whether the band gap is direct is left open, since the calculated cell is nearly 4 copies of a smaller one, whose bands it folds together. r²SCAN puts the filled 5f levels of neptunium too high and the empty ones too low, so the real gap may be much wider than r²SCAN's.", "Spin–orbit coupling changes the gap by at most a third, and on average narrows the direct gaps by under a third of the least one, so the bands are taken not to be inverted by it.", "A run with spin–orbit coupling can settle in several states, so it was started both afresh and from the saved density of a run without the coupling. The start from the density gives the values with the coupling, since it ended 78 meV per Ce or Np atom below the fresh start, which had a gap of 0.24 eV. These starts can't rule out a still lower state. Each run that read the density was on the DFT code, and its time includes a repeat of the run that saved it."]}, "run_times": {"relaxation_and_ground_state": ["The learned potential PET-OMat, first guess at the structure, which DFT may not use (16 atoms): 6 s on 4 vCPUs (AMD EPYC).", "r²SCAN single point, 7 runs (16 atoms, spin-polarised): from 41 s to 7.0 min (both of those: 3×3×3 k-mesh, light settings) on 4 vCPUs (Intel Xeon), summing to 17 min.", "r²SCAN single point, 6 runs (spin-polarised): from 47 s (32 atoms, 25 k-points, light settings) to 4.1 min (32 atoms, 32 k-points, light settings) on 16 vCPUs (Intel Xeon), summing to 10 min.", "r²SCAN relaxation (16 atoms, 5×5×5 k-mesh, spin-polarised, 6 steps): 3.1 min on 16 vCPUs (Intel Xeon).", "r²SCAN single point with band energies, 3 runs (16 atoms, spin-polarised): from 38 s (3×3×3 k-mesh, bands at 13 k-points) to 83 s (98 k-points, bands at 13 k-points) on 16 vCPUs (Intel Xeon), summing to 3.4 min.", "r²SCAN+SOC single point with band energies, 2 runs (16 atoms, 3×3×3 k-mesh): 3.0 min (bands at 13 k-points) and 5.9 min (with a search for the band edges over many further k-points) on 16 vCPUs (Intel Xeon).", "r²SCAN+SOC single point with band energies, 2 runs (16 atoms, 3×3×3 k-mesh): 8.3 min (bands at 13 k-points) and 28 min (with a search for the band edges over many further k-points) on 4 vCPUs (Intel Xeon).", "Together these used 10 vCPU-hours."]}}